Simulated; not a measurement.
{"formula": "ScPd6Ga2", "space_group": "C2/m", "property": "relaxed structure and formation energy", "method": {"name": "r²SCAN", "program": "dft", "known_error": "On alloys and other crystals with few anions or none in our tests, it missed measured formation enthalpies by 0.05 eV per atom and volumes by 1.5% on average. Its competing phases and elements may have used any of our builds. Put on one zero, their energies agreed within 0.13 meV per atom in nine of ten, but about one magnetic run in fifty ended in another state."}, "notes": ["A learned potential took the relaxation's first steps, and DFT finished it. No distortion of lower symmetry was looked for, except any that an order of spins or orbitals brings, so the crystal may be unstable against one.", "The hull is built from a list of measured and predicted phases of these elements, in the same method. Most of those were relaxed by a learned potential and then loosely by DFT, which in a few left the potential's cell as it was.", "In our tests the cohesive energies of 22 transition metals missed by 0.4 eV per atom on average, and a compound carries its elements' errors in proportion.", "The states at the Fermi level are averaged over about 0.1 eV.", "A label such as Pd1 counts that element's sites, in the structure's order.", "The formation energy is relative to hcp Sc (ferromagnetic in r²SCAN, unlike the real metal; the moments lower that metal by about 40 meV per Sc atom), fcc Pd (ferromagnetic in r²SCAN, unlike the real metal; the moments lower that metal by about 10 meV per Pd atom) and α-Ga.", "Our list of phases has no other structure of this formula, so none was compared."], "values": {"formation_energy_eV_per_atom": -0.671, "energy_above_hull_meV_per_atom": 83, "cohesive_energy_eV_per_atom": 4.48, "band_gap_eV": 0.0, "states_at_fermi_level_per_eV_per_atom": 0.39, "unenhanced_sommerfeld_coefficient_mJ_per_K2_per_mol_of_atoms": 0.91, "density_g_per_cm3": 9.91, "volume_Å3_per_atom": 15.32, "magnetic_order": "none", "dimensions_of_bonding": 3, "is_polar": false, "nearest_neighbours_Å": {"Pd–Ga": 2.51, "Sc–Pd": 2.59}, "neighbours": {"Sc": "10 Pd at 2.59 to 3.02 Å and 4 Ga at 3.02 Å", "Pd1": "1 Sc at 2.59 Å, 4 Ga (1 at 2.65, 1 at 2.87 and 2 at 2.99 Å) and 9 Pd at 2.74 to 2.97 Å", "Pd2": "3 Ga (2 at 2.51 and 1 at 2.52 Å), 7 Pd at 2.67 to 2.97 Å and 1 Sc at 2.93 Å", "Pd3": "2 Ga at 2.54 and 2.60 Å, 3 Sc (2 at 2.80 and 1 at 3.02 Å) and 6 Pd at 2.80 to 2.96 Å", "Ga": "9 Pd at 2.51 to 2.99 Å and 2 Sc at 3.02 Å"}, "shortest_distances_of_other_pairs_Å": {"Ga–Ga": 3.65}, "lowest_mixture_of_other_formulas": [{"formula": "ScPd5Ga2", "space_group": "I4/mmm", "share_of_atoms": 0.444, "formation_energy_eV_per_atom": -0.779, "structure_is_by_analogy": true}, {"formula": "Pd2Ga", "space_group": "Pnma", "share_of_atoms": 0.333, "formation_energy_eV_per_atom": -0.645, "structure_is_from": "the Materials Project"}, {"formula": "ScPd3", "space_group": "Pm-3m", "share_of_atoms": 0.222, "formation_energy_eV_per_atom": -0.867, "structure_is_from": "the Materials Project"}], "energy_above_that_mixture_meV_per_atom": 83}, "structure": {"cell": {"a": 9.144, "b": 4.546, "c": 7.92, "beta": 123.12}, "sites": [["Sc", "2a", 0, 0, 0], ["Pd", "4i", 0.0098, 0, 0.6789], ["Pd", "4i", 0.3257, 0, 0.3996], ["Pd", "4i", 0.3566, 0, 0.0618], ["Ga", "4i", 0.3129, 0, 0.7092]], "relaxed_in": "r²SCAN", "before_relaxation": {"source": "a calculated one from the Alexandria database", "space_group": "C2/m", "cell": {"a": 9.221, "b": 4.583, "c": 7.997, "beta": 123.05}, "sites": [["Sc", "2a", 0, 0, 0], ["Pd", "4i", 0.0097, 0, 0.6787], ["Pd", "4i", 0.3255, 0, 0.4008], ["Pd", "4i", 0.3559, 0, 0.0639], ["Ga", "4i", 0.3132, 0, 0.7113]]}}, "notes_on_the_results": {"notes": ["No lower state came from starting with parallel spins."]}, "run_times": {"relaxation_and_ground_state": ["The learned potential PET-MAD, first guess at the structure, which DFT may not use (9 atoms): 11 s on 4 vCPUs (Intel Xeon).", "r²SCAN single point, 2 runs (9 atoms): 15 s (60 k-points, spin-polarised) and 18 s (240 k-points, light settings) on 4 vCPUs (Intel Xeon).", "r²SCAN single point, 3 runs (9 atoms): from 4 s (240 k-points, spin-polarised, light settings) to 17 s (720 k-points) on 16 vCPUs, summing to 29 s.", "r²SCAN relaxation, 2 runs (9 atoms): 9 s (256 k-points, 7 steps) and 34 s (720 k-points, 5 steps) on 16 vCPUs.", "r²SCAN single point with band energies (9 atoms, 324 k-points, bands at 436 k-points): 24 s on 16 vCPUs (Intel Xeon).", "Together these used 29 vCPU-minutes."]}}